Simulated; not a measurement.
{"step": "SiBrN(CH3)2* → N(CH3)2* + SiBr*", "face": "NbSi₂(10-12)", "about": "Part of a network of reactions for the thermal atomic layer deposition of NbSi2 on itself. The slab was cut from the crystal at rev-vdW-DF2's lattice (a = 4.810, c = 6.607 Å), and is 7.6 Å thick, with its lowest 52% of atoms held and Si outermost. In rev-vdW-DF2 it had the lowest surface energy, by only 1 to 3%, of 24 endings of 6 low-index faces that aren't polar, each in its smallest cell, at chemical potentials midway between those of the film's equilibria with its two neighbouring solids. In rev-vdW-DF2's tests of this slab with Cl, CO and an adatom, a finer k-mesh than the energies' moved an energy of adsorption by up to 0.006 eV (0.5%), a wider cell (where the site was the same) by 0.01 eV (1.0%), and more held layers by 0.03 eV (2.5%), where the percentages are of those energies' mean size.", "method": "Plane-wave PAW DFT in our DFT code. rev-vdW-DF2 made the structures and vibrations, from starts that learned potentials proposed, and r²SCAN+rVV10, optB88-vdW and RPBE are single points on those structures. optB88-vdW is close kin to rev-vdW-DF2, so their agreement shows little, and RPBE has no dispersion, so it binds large fragments too weakly. A star marks what is adsorbed. Each fragment is alone in its cell on a clean face, where a film that grows is crowded and rough. Energies are electronic, with no zero-point energy unless they say so. The slab is Nb27Si60, with its lowest 45 atoms held, in a cell of 1.53 nm² by 25 Å, with a dipole correction. Its k-mesh is 2×2 shifted for structures and 3×3 shifted for energies, which are extrapolated from a Gaussian smearing of 0.2 eV. Each energy had a search for lower electronic states. rev-vdW-DF2's also tested for a magnet, and the other methods have spin only where it found one. Wavenumbers are with the slab held still, so by the reduced mass the stretch of a bond to one of its atoms is too low, by up to about half where that atom is much the lighter. Reactants and products are each at their lowest found, and apart, from runs that aren't among those timed here. Atoms count as bonded within 1.22 times the sum of their covalent radii plus 0.1 Å, and hollows of different stacking aren't told apart.", "search": "The learned potential PET-MAD began 18 scans and 40 guesses with the bonds half made, and refined the lowest, which it also tried at 24 other places. Another learned potential climbed from 32 copies of the lowest tops. DFT tried 2 of the lowest paths, and a lower one may exist. Moves between sites and conformers are taken to be faster than the step. One calculator jumped between all these structures, which is the likely cause of any warning on its trajectory's energy.", "known_errors": ["Against 15 barriers of small molecules on Ru, Rh, Ir and NiAl, derived from measurements (three are those of functionals that match molecular beams, one of them RPBE), the mean absolute error was 0.41 eV (46% of the mean size) in rev-vdW-DF2, 0.50 (55%) in r²SCAN+rVV10, 0.35 (39%) in optB88-vdW and 0.16 (18%) in RPBE. On average rev-vdW-DF2 put the 7 from the gas 0.56 eV (77%) too low, the 5 splittings on the surface 0.29 eV (31%) too low and the 3 recombinations 0.28 eV (22%) too high. In rev-vdW-DF2, 29 differences between them of over 0.2 eV (0.87 on average) were 58% off, and 86% had the right sign. So rev-vdW-DF2 missed our pass mark (0.2 eV and 25%, with differences under 50% off and 85% right in sign). RPBE met it. Trends between faces are barely tested. No measured case had a halogen, a precursor or a large ligand, or was on Mo or a silicide.", "A random 162 steps were searched again on PET-MAD alone, about three times as hard and from another seed. In rev-vdW-DF2 its top was over 0.1 eV lower (about 14% of a typical barrier) in 24, and that much higher in 11. Only 10 of the lower ones were converged saddles that lead to the products, and those were at most 0.5 eV lower.", "As a test of the program alone, VASP made r²SCAN+rVV10 single points on the same structures for 1099 steps of smaller fragments without spin. Its barriers differed from our DFT code's by a mean 0.004 eV (0.6% of their mean size), and by at most 0.03."], "outcome": "The top is a saddle that was converged on DFT's forces, with a negative curvature along its mode. DFT relaxations from its two sides gave the structures before and after it. Those could stop at 0.05 eV/Å, so either may be a shelf and no true minimum.", "top_above_the_reactants_eV": {"rev-vdW-DF2": 0.41, "r²SCAN+rVV10": 0.41, "optB88-vdW": 0.41, "RPBE": 0.33, "range": "0.08 eV, 21% of their mean size (0.00 eV without RPBE)"}, "reaction_energy_eV": {"rev-vdW-DF2": -0.36, "r²SCAN+rVV10": -0.42, "optB88-vdW": -0.35, "RPBE": -0.41, "range": "0.07 eV, 18% of their mean size (0.07 eV without RPBE)", "signs": "agree"}, "rates": {"about": "By transition-state theory, at kT/h over the highest in free energy of the top and the two sides, with no tunnelling, diffusion or count of equivalent paths. Where two fragments meet, a constant is per site, and is to be multiplied by both coverages. The adsorbate's atoms vibrate harmonically on a rigid slab, with imaginary modes and those under 50 cm⁻¹ raised to that, which understates the entropy of what is loosely bound.", "°C": [200, 300, 400], "forward": {"rev-vdW-DF2_zero_point_change_to_the_top_eV": -0.04, "rev-vdW-DF2_prefactor_over_the_top_at_300_°C_per_s": "1.6e+13", "log10_rate_constant_per_s": {"rev-vdW-DF2": [9.2, 10.0, 10.5], "r²SCAN+rVV10": [9.3, 10.0, 10.5], "optB88-vdW": [9.3, 10.0, 10.5], "RPBE": [10.1, 10.7, 11.1], "range": [0.9, 0.7, 0.6], "range_without_RPBE": [0.1, 0.0, 0.0]}}, "backward": {"rev-vdW-DF2_zero_point_change_to_the_top_eV": -0.04, "rev-vdW-DF2_prefactor_over_the_top_at_300_°C_per_s": "1.8e+13", "log10_rate_constant_per_s": {"rev-vdW-DF2": [5.4, 6.8, 7.8], "r²SCAN+rVV10": [4.9, 6.4, 7.4], "optB88-vdW": [5.6, 7.0, 7.9], "RPBE": [5.7, 7.1, 8.0], "range": [0.8, 0.7, 0.6], "range_without_RPBE": [0.7, 0.6, 0.5]}}}, "in_rev-vdW-DF2": {"apart": {"SiBrN(CH3)2*": "N to 1 Si; Si to 2 Nb and 1 Si", "N(CH3)2*": "N to 1 Nb and 1 Si", "SiBr*": "Si to 2 Nb and 2 Si"}, "along_the_path": {"before": {"eV_against_the_top_on_the_structures_mesh": -0.4, "parting_N5–Si10_Å": 1.93, "bonded": "N to 1 Si; Si to 2 Nb and 1 Si"}, "top": {"eV_against_the_top_on_the_structures_mesh": 0.0, "parting_N5–Si10_Å": 2.71, "bonded": "N to 1 Si; Si to 2 Nb and 3 Si"}, "after": {"eV_against_the_top_on_the_structures_mesh": -0.39, "parting_N5–Si10_Å": 4.0, "bonded": "N to 1 Nb and 1 Si; Si to 2 Nb and 3 Si"}}, "at_the_top": {"bonds_to_the_slab_Å": {"N5–Si(s)": [1.78], "Si10–Nb(s)": [2.57, 2.62], "Si10–Si(s)": [2.63, 2.64, 2.71]}, "own_bonds_Å": {"C1–N5": 1.46, "N5–C6": 1.46, "Si10–Br11": 2.27}, "bader_charge_e": -0.9, "bader_charges_e": {"C1": 0.33, "N5": -1.4, "C6": 0.32, "Si10": 0.41, "Br11": -0.63}, "work_function_eV": {"clean": 4.98, "with_it": 4.7}, "d_band_centre_of_the_bonded_atoms_when_clean_eV": 0.6, "largest_move_of_a_slab_atom_Å": 0.18, "wavenumbers_cm-1": "129i 42 60 83 109 124 134 164 213 235 262 280 301 429 530 929 1030 1061 1108 1134 1221 1382 1405 1413 1425 1426 1445 2885 2889 2948 2956 2994 3011", "structure_Å": "C1 0.00 0.00 2.20; H2 0.16 0.50 3.18; H3 -0.72 0.59 1.63; H4 -0.44 -1.00 2.39; N5 1.27 -0.09 1.50; C6 2.31 -0.68 2.35; H7 2.07 -1.73 2.61; H8 3.28 -0.66 1.84; H9 2.38 -0.09 3.28; Si10 2.18 2.25 0.46; Br11 2.07 3.00 2.61; Si(s) 1.36 -0.14 -0.28; Nb(s) 0.59 2.10 -1.55; Nb(s) 3.68 0.90 -1.20; Si(s) 1.50 4.54 -0.66; Si(s) 4.47 3.36 -0.45"}}, "run_times": ["a search for a fragment's poses with the learned potential PET-MAD (98 atoms): 1,242 s on 16 vCPUs (Intel Xeon).", "a search for a step's saddles with the learned potential PET-MAD (98 atoms): 693 s on 16 vCPUs (Intel Xeon).", "rev-vdW-DF2 search for a saddle and its ends in our DFT code, with the learned potential PET-MAD choosing the steps (98 atoms): 644 s on 16 vCPUs (AMD EPYC).", "rev-vdW-DF2 relaxation of a slab in our DFT code (87 atoms): 33 s on 16 vCPUs (AMD EPYC).", "rev-vdW-DF2 single point on a slab in our DFT code, with a search for lower electronic states, 3 runs (87 to 98 atoms): 16 to 229 s each on 16 vCPUs (AMD EPYC).", "r²SCAN+rVV10 single point on a slab in our DFT code, with a search for lower electronic states, 2 runs (87 to 98 atoms): 89 to 336 s each on 16 vCPUs (AMD EPYC, Intel Xeon).", "optB88-vdW single point on a slab in our DFT code, with a search for lower electronic states, 2 runs (87 to 98 atoms): 48 to 51 s each on 16 vCPUs (AMD EPYC).", "RPBE single point on a slab in our DFT code, with a search for lower electronic states, 2 runs (87 to 98 atoms): 24 to 78 s each on 16 vCPUs (AMD EPYC, Intel Xeon).", "searches for saddles and their ends with a learned potential, and not DFT (98 atoms): 25 s on one shared H100.", "rev-vdW-DF2 force constants of an adsorbate by finite differences in our DFT code, 2 runs (98 atoms): 766 to 799 s each on 16 vCPUs (AMD EPYC, Intel Xeon)."]}